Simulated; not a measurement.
{"formula": "Zr3TiPd2", "space_group": "Cmmm", "property": "plasma frequency and Fermi velocity", "method": {"name": "r²SCAN", "program": "The DFT code and BoltzTraP2 26.3.1", "known_error": "In our tests on 28 metals, its plasma frequencies missed the measured ones by 13% in the median and were mostly too high, most of all in the magnets Fe and FeSn, at 1.7 and 2.6 times the measured."}, "notes": ["BoltzTraP2 interpolated the bands from 2760 irreducible k-points. The sums over the Fermi surface are at 300 K, without spin–orbit coupling. The plasma frequency is Drude's, unscreened. All electrons are taken to have one mean free path λ, which isn't calculated. Correlations that make electrons heavier are left out.", "These are the figures of the magnetic order that is given, and can change much with that order."], "caution": "The crystal's structure or ground state is in some doubt; see the notes after the results.", "values": {"plasma_frequency_eV": 3.01, "rms_fermi_velocity_1e5_m_per_s": 2.96, "resistivity_times_mean_free_path_1e-16_ohm_m2": 17.4, "lowest_plasma_frequency_eV": 2.84, "highest_plasma_frequency_eV": 3.19, "resistivity_times_mean_free_path_along_best_axis_1e-16_ohm_m2": 15.8, "resistivity_times_mean_free_path_along_worst_axis_1e-16_ohm_m2": 19.6}, "structure": {"cell": {"a": 4.726, "b": 14.977, "c": 3.257}, "sites": [["Zr", "2a", 0, 0, 0], ["Zr", "4i", 0, 0.328, 0], ["Ti", "2c", 0.5, 0, 0.5], ["Pd", "4j", 0, 0.1506, 0.5]], "relaxed_in": "r²SCAN", "starting_structure": "a calculated one from the Alexandria database"}, "ground_state": {"method": "r²SCAN", "program": "dft", "energy_above_hull_meV_per_atom": 87, "magnetic_order": "antiferromagnetic"}, "notes_on_the_results": {"notes": ["The plasma frequency is 3.19 eV along c, 2.98 along a and 2.84 along b, with a root mean square of 3.01. On their own k-mesh, these sums have 0.76 states per eV and atom at the Fermi level.", "The resistivity times λ is 15.8 × 10⁻¹⁶ Ω m² along c, 17.2 along a and 19.6 along b, with a harmonic mean of 17.4.", "The remaining notes are on the crystal's structure and ground state.", "Another structure of this formula, one from OQMD in space group P4mm, lies 68 meV per atom below the crystal.", "Only some starts reach its moments, and DFT often gives such a metal moments that the real one lacks, so this one's may not be real."]}, "run_times": {"this_property": ["r²SCAN single point with band energies, 16 runs (12 atoms, 384 k-points, spin-polarised): from 29 s (bands at 460 k-points) to 3.0 min (bands at 320 k-points) on 16 vCPUs, summing to 19 min.", "BoltzTraP2, band interpolation and Boltzmann transport, 5 runs (12 atoms, 18 bands): from 4 s (168 irreducible k-points) to 55 s (2,760 irreducible k-points) on 4 vCPUs (AMD EPYC), summing to 82 s.", "Together these used 5.1 vCPU-hours."]}}